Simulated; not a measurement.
{"material": "Y₂Au on 3C-SiC(001)", "family": "contacts to silicon carbide", "design": {"semiconductor": "3C-SiC", "face": "(001)", "contact": "Y2Au"}, "name": "Y₂Au on 3C-SiC(001)", "semiconductor": "3C-SiC", "semiconductor_face": "(001)", "contact": "Y2Au", "contact_structure": "relaxed from COD 2018284", "contact_space_group": "Pnma", "spin": "none, so any magnetic order is left out", "terminating_element": null, "segregated_element": null, "method": "Periodic cells of alternating semiconductor and contact, each with two interfaces and its own orientation of the contact, which takes the strain. The learned potential PET-MAD chose each cell's endings and arrangement. Our DFT code then relaxed all but the semiconductor's middle in r²SCAN (PAW, 480 eV). A barrier joins r²SCAN's Fermi level to the bulk's HSE06 band edges through the electrostatic potential in that middle, with spin–orbit coupling in the valence edge. It and the interface energy are means of the cell's two interfaces. The interface energy is against the bulk semiconductor and the strained contact, whose strain energy is the learned potential's, at the chemical potentials given, which are in the middle of any range that is left free, and against the pure element for any added atoms. That with no reservoir has each cell at the potentials that favour it least, of those that the two crystals allow. A relaxation has settled once its forces are under 0.12 eV/Å and the next step promises under 0.03 eV, or once they are under 0.35 eV/Å and two steps have gained under 0.03 eV.", "check_against_measurements": {"summary": "This method failed its comparison with measurements on such contacts. Against 8 published barriers of cleanly laid or reacted contacts on bare 6H-SiC, it was 0.39 eV off (root mean square), and 0.18 eV too high on average. Seven more, on oxygen-covered 3C-SiC, were 0.71 eV too low. Over all 15, the difference between two contacts was 0.51 eV off, which is worse than the 0.41 eV of predicting none, and had the right sign in only 12 of 23 pairs that differ by 0.2 eV or more. Most compounds, and interface energies, are unchecked. The calculated gaps are 0.11 to 0.14 eV under the measured ones in Hara's thesis (Kyoto University). So these values are this method's, and aren't known to be a real contact's.", "properties": {}}, "notes": ["with one cell, the barrier is that of the arrangement found, and another search could give a different one", "every interface is clean and at 0 K; the search lets the outer 3 to 4 Å of each crystal mix, which for a reactive metal can take up most or all of the contact, as that may be only 11 Å thick", "the search is short and can miss the lowest arrangement, and the barriers have no image lowering or band bending", "the k-mesh is shifted to leave out the zone's centre, so states at a band's very edge aren't sampled; a negative barrier means that the Fermi level lies in the band, and its size is rough", "VASP supplied the band edges' small steps from the k-mesh to the true extrema, and the spin–orbit shift"], "electron_barrier_eV": 0.34, "hole_barrier_eV": 1.88, "hse06_band_gap_eV": 2.22, "interface_energy_J_per_m2": 1.4, "interface_energy_with_no_reservoir_J_per_m2": 1.81, "values_are": "means over the cells", "cells_without_a_result": 0, "barrier_standard_error_eV": 0.27, "barrier_standard_error_is": "from the 0.27 eV by which such a contact's cells usually scatter", "chemical_potentials_against_the_elements_eV": {"Si": -0.36, "C": -0.36, "Y": -0.55, "Au": -1.1}, "cells": [{"contact_face": "(110)", "contact_strains_percent": [0.0, -2.4], "area_angstrom2": 75.8, "formula": "C88Au13Si96Y24", "electron_barrier_eV": 0.34, "hole_barrier_eV": 1.88, "interface_energy_J_per_m2": 1.4, "k_mesh": [4, 4, 1], "largest_force_eV_per_angstrom": 0.106, "relaxation_settled": true, "thickest_mixed_layer_angstrom": 0.0, "contact_atoms": 37, "contact_atoms_over_3.6_angstrom_from_the_semiconductors": 22, "structure_from_the_learned_potential": {"lattice_angstrom": [[6.157, 6.157, 0.0], [-6.157, 6.157, 0.0], [1.977, 1.977, 38.27]], "species": ["Au", "Au", "Y", "Y", "Y", "Au", "Y", "Au", "Y", "Y", "Si", "Si", "Si", "Si", "Si", "Si", "Si", "Si", "C", "C", "C", "C", "C", "C", "C", "C", "Si", "Si", "Si", "Si", "Si", "Si", "Si", "Si", "C", "C", "C", "C", "C", "C", "C", "C", "Si", "Si", "Si", "Si", "Si", "Si", "Si", "Si", "C", "C", "C", "C", "C", "C", "C", "C", "Si", "Si", "Si", "Si", "Si", "Si", "Si", "Si", "C", "C", "C", "C", "C", "C", "C", "C", "Si", "Si", "Si", "Si", "Si", "Si", "Si", "Si", "C", "C", "C", "C", "C", "C", "C", "C", "Si", "Si", "Si", "Si", "Si", "Si", "Si", "Si", "C", "C", "C", "C", "C", "C", "C", "C", "Si", "Si", "Si", "Si", "Si", "Si", "Si", "Si", "C", "C", "C", "C", "C", "C", "C", "C", "Si", "Si", "Si", "Si", "Si", "Si", "Si", "Si", "C", "C", "C", "C", "C", "C", "C", "C", "Si", "Si", "Si", "Si", "Si", "Si", "Si", "Si", "C", "C", "C", "C", "C", "C", "C", "C", "Si", "Si", "Si", "Si", "Si", "Si", "Si", "Si", "C", "C", "C", "C", "C", "C", "C", "C", "Si", "Si", "Si", "Si", "Si", "Si", "Si", "Si", "C", "C", "C", "C", "C", "C", "C", "C", "Si", "Si", "Si", "Si", "Si", "Si", "Si", "Si", "Y", "Y", "Au", "Au", "Y", "Au", "Y", "Y", "Y", "Au", "Au", "Y", "Y", "Y", "Y", "Au", "Au", "Y", "Y", "Y", "Y", "Au", "Au", "Y", "Y", "Y", "Y"], "cartesian_positions_angstrom": [[-2.767, 8.725, -16.569], [5.178, 6.786, -16.635], [-2.69, 3.044, -16.433], [-4.532, 6.133, -15.296], [1.632, 6.235, -15.31], [1.262, 9.202, -14.65], [-1.528, 10.719, -14.632], [-0.776, 4.59, -14.648], [-1.55, 7.606, -13.902], [-1.482, 1.631, -13.818], [2.696, 9.314, -12.528], [0.404, 3.205, -12.528], [2.796, 3.153, -12.522], [2.778, 6.093, -12.52], [-5.844, 6.099, -12.512], [-3.422, 6.107, -12.511], [0.349, 6.063, -12.499], [0.244, 9.277, -12.429], [3.079, 7.715, -11.516], [-0.005, 1.572, -11.513], [-3.082, 7.702, -11.487], [-0.022, 7.665, -11.476], [-3.111, 4.619, -11.412], [0.01, 10.789, -11.377], [3.066, 4.627, -11.382], [0.053, 4.62, -11.356], [-1.54, 1.559, -10.401], [-1.537, 4.619, -10.38], [-1.552, 7.687, -10.378], [1.541, 7.7, -10.365], [1.533, 1.552, -10.364], [4.614, 4.631, -10.35], [-4.617, 4.624, -10.289], [1.556, 4.624, -10.264], [-1.544, 3.078, -9.29], [4.616, 6.186, -9.288], [-1.547, 6.161, -9.283], [-1.54, 9.227, -9.282], [1.537, 9.222, -9.254], [-4.623, 6.184, -9.253], [1.547, 6.186, -9.241], [1.542, 3.064, -9.239], [-0.009, 0.018, -8.17], [3.084, 9.23, -8.17], [-0.008, 9.228, -8.168], [-0.01, 3.074, -8.169], [-3.076, 6.168, -8.168], [-0.008, 6.168, -8.169], [3.089, 6.176, -8.163], [-3.07, 9.227, -8.163], [-0.005, 10.779, -7.094], [-3.079, 4.62, -7.091], [-0.005, 4.621, -7.09], [3.085, 4.622, -7.089], [-0.006, 1.545, -7.074], [-0.006, 7.698, -7.076], [-3.073, 7.697, -7.072], [3.084, 7.704, -7.072], [-4.62, 4.62, -5.995], [1.54, 4.621, -5.996], [-1.541, 4.62, -5.99], [-1.538, 10.778, -5.989], [-4.618, 7.699, -5.986], [1.538, 7.699, -5.987], [-1.539, 1.543, -5.98], [-1.539, 7.697, -5.98], [-1.539, 3.083, -4.9], [-1.54, 6.156, -4.9], [-4.618, 6.157, -4.904], [1.539, 3.083, -4.904], [1.539, 6.158, -4.904], [1.538, 9.239, -4.904], [-1.539, 9.238, -4.9], [4.618, 6.158, -4.9], [0.0, 0.0, -3.81], [0.0, 3.079, -3.81], [-3.079, 3.079, -3.81], [-3.079, 6.157, -3.81], [3.079, 3.079, -3.81], [3.079, 6.157, -3.81], [0.0, 6.157, -3.81], [0.0, 9.236, -3.81], [0.0, 1.539, -2.721], [0.0, 4.618, -2.721], [-3.079, 4.618, -2.721], [-3.079, 7.696, -2.721], [3.079, 4.618, -2.721], [3.079, 7.696, -2.721], [0.0, 7.696, -2.721], [0.0, 10.775, -2.721], [1.539, 10.775, -1.633], [1.539, 1.539, -1.633], [4.618, 7.696, -1.633], [-1.539, 4.618, -1.633], [-1.539, 7.696, -1.633], [4.618, 4.618, -1.633], [1.539, 4.618, -1.633], [1.539, 7.696, -1.633], [-4.618, 6.157, -0.544], [1.539, 3.079, -0.544], [-1.539, 3.079, -0.544], [-1.539, 6.157, -0.544], [-1.539, 9.236, -0.544], [4.618, 6.157, -0.544], [1.539, 6.157, -0.544], [1.539, 9.236, -0.544], [-3.079, 3.079, 0.544], [-3.079, 6.157, 0.544], [0.0, 0.0, 0.544], [0.0, 3.079, 0.544], [0.0, 6.157, 0.544], [0.0, 9.236, 0.544], [3.079, 3.079, 0.544], [3.079, 6.157, 0.544], [-3.079, 4.618, 1.633], [-3.079, 7.696, 1.633], [0.0, 1.539, 1.633], [0.0, 4.618, 1.633], [0.0, 7.696, 1.633], [0.0, 10.775, 1.633], [3.079, 4.618, 1.633], [3.079, 7.696, 1.633], [4.618, 7.696, 2.721], [-1.539, 4.618, 2.721], [-4.618, 4.618, 2.721], [1.539, 1.539, 2.721], [1.539, 4.618, 2.721], [1.539, 7.696, 2.721], [-1.539, 7.696, 2.721], [4.618, 4.618, 2.721], [-1.539, 3.079, 3.81], [-1.539, 6.157, 3.81], [-4.618, 6.157, 3.81], [1.539, 3.079, 3.81], [1.539, 6.157, 3.81], [1.539, 9.236, 3.81], [-1.539, 9.236, 3.81], [4.618, 6.157, 3.81], [-0.0, -0.002, 4.896], [0.001, 3.077, 4.892], [-3.078, 3.076, 4.899], [-3.078, 6.153, 4.902], [3.08, 3.077, 4.899], [3.079, 6.157, 4.902], [0.0, 6.155, 4.896], [-0.001, 9.233, 4.89], [-0.004, 10.767, 5.982], [0.004, 4.611, 5.984], [-0.004, 7.698, 5.984], [0.002, 1.542, 5.984], [-3.08, 4.61, 5.999], [3.082, 4.614, 5.997], [-3.076, 7.697, 5.996], [3.079, 7.698, 6.0], [1.524, 10.761, 7.072], [-1.527, 4.605, 7.073], [1.535, 1.542, 7.075], [1.527, 7.699, 7.074], [1.537, 4.61, 7.075], [-1.528, 1.541, 7.077], [-1.532, 7.701, 7.079], [-1.53, 10.765, 7.08], [-4.644, 6.147, 8.149], [-1.523, 6.15, 8.153], [1.527, 6.157, 8.157], [4.638, 6.154, 8.164], [1.548, 3.078, 8.187], [-1.525, 3.073, 8.19], [1.513, 9.23, 8.189], [-1.532, 9.234, 8.202], [-3.088, 6.139, 9.178], [3.082, 6.152, 9.203], [3.066, 9.226, 9.25], [0.002, 6.154, 9.264], [0.002, 12.307, 9.279], [0.025, 3.074, 9.278], [3.085, 3.079, 9.293], [-0.01, 9.237, 9.312], [-3.108, 4.616, 10.279], [-3.087, 7.645, 10.281], [3.074, 7.684, 10.292], [3.09, 4.65, 10.329], [0.025, 4.604, 10.373], [0.039, 1.552, 10.391], [-0.01, 7.695, 10.415], [-0.015, 10.772, 10.431], [-1.592, 4.831, 11.326], [4.588, 7.465, 11.351], [-1.621, 7.3, 11.366], [-4.53, 7.346, 11.439], [1.604, 4.967, 11.427], [1.61, 7.386, 11.435], [-4.561, 4.909, 11.452], [4.55, 4.985, 11.466], [-0.097, 9.15, 12.801], [0.112, 3.124, 12.864], [-1.474, 6.038, 13.486], [-3.113, 8.61, 13.685], [-3.019, 3.1, 13.532], [4.678, 6.488, 13.595], [-4.64, 6.106, 14.246], [1.574, 6.119, 14.222], [-1.449, 10.48, 15.438], [0.99, 8.762, 15.623], [-1.0, 4.3, 15.617], [1.527, 2.986, 16.107], [-1.536, 7.155, 16.253], [4.554, 7.533, 16.369], [-3.558, 4.314, 17.246], [-5.252, 6.617, 17.544], [3.021, 4.707, 17.831], [1.505, 7.083, 18.034], [-0.523, 10.122, 18.683], [-0.403, 4.086, 18.613], [-3.505, 8.236, 19.251], [-1.124, 6.716, 19.466], [3.11, 8.821, 19.728], [-0.746, 0.963, 20.017], [-3.936, 5.172, 20.862], [2.595, 5.137, 21.043], [0.589, 8.195, 21.201]]}, "structure_relaxed_in_r2scan": {"lattice_angstrom": [[6.157, 6.157, 0.0], [-6.157, 6.157, 0.0], [2.032, 2.05, 38.354]], "species": ["Au", "Au", "Y", "Y", "Y", "Au", "Y", "Au", "Y", "Y", "Si", "Si", "Si", "Si", "Si", "Si", "Si", "Si", "C", "C", "C", "C", "C", "C", "C", "C", "Si", "Si", "Si", "Si", "Si", "Si", "Si", "Si", "C", "C", "C", "C", "C", "C", "C", "C", "Si", "Si", "Si", "Si", "Si", "Si", "Si", "Si", "C", "C", "C", "C", "C", "C", "C", "C", "Si", "Si", "Si", "Si", "Si", "Si", "Si", "Si", "C", "C", "C", "C", "C", "C", "C", "C", "Si", "Si", "Si", "Si", "Si", "Si", "Si", "Si", "C", "C", "C", "C", "C", "C", "C", "C", "Si", "Si", "Si", "Si", "Si", "Si", "Si", "Si", "C", "C", "C", "C", "C", "C", "C", "C", "Si", "Si", "Si", "Si", "Si", "Si", "Si", "Si", "C", "C", "C", "C", "C", "C", "C", "C", "Si", "Si", "Si", "Si", "Si", "Si", "Si", "Si", "C", "C", "C", "C", "C", "C", "C", "C", "Si", "Si", "Si", "Si", "Si", "Si", "Si", "Si", "C", "C", "C", "C", "C", "C", "C", "C", "Si", "Si", "Si", "Si", "Si", "Si", "Si", "Si", "C", "C", "C", "C", "C", "C", "C", "C", "Si", "Si", "Si", "Si", "Si", "Si", "Si", "Si", "C", "C", "C", "C", "C", "C", "C", "C", "Si", "Si", "Si", "Si", "Si", "Si", "Si", "Si", "Y", "Y", "Au", "Au", "Y", "Au", "Y", "Y", "Y", "Au", "Au", "Y", "Y", "Y", "Y", "Au", "Au", "Y", "Y", "Y", "Y", "Au", "Au", "Y", "Y", "Y", "Y"], "cartesian_positions_angstrom": [[-2.746, 8.678, -16.628], [5.15, 6.792, -16.647], [-2.712, 3.023, -16.418], [-4.565, 6.144, -15.349], [1.628, 6.187, -15.339], [1.213, 9.204, -14.699], [-1.485, 10.716, -14.669], [-0.763, 4.569, -14.658], [-1.524, 7.607, -13.918], [-1.474, 1.633, -13.812], [2.697, 9.307, -12.554], [0.404, 3.223, -12.535], [2.815, 3.169, -12.538], [2.794, 6.074, -12.514], [-5.869, 6.07, -12.51], [-3.418, 6.107, -12.524], [0.352, 6.057, -12.505], [0.228, 9.297, -12.438], [3.073, 7.701, -11.507], [0.001, 1.562, -11.515], [-3.083, 7.698, -11.485], [-0.012, 7.666, -11.473], [-3.115, 4.623, -11.417], [0.015, 10.788, -11.338], [3.062, 4.627, -11.346], [0.061, 4.628, -11.338], [-1.541, 1.552, -10.401], [-1.539, 4.621, -10.383], [-1.553, 7.685, -10.379], [1.542, 7.691, -10.364], [1.537, 1.551, -10.372], [4.612, 4.63, -10.333], [-4.609, 4.625, -10.275], [1.556, 4.624, -10.242], [-1.542, 3.077, -9.286], [4.617, 6.184, -9.268], [-1.548, 6.158, -9.274], [-1.54, 9.223, -9.268], [1.542, 9.217, -9.245], [-4.618, 6.186, -9.241], [1.546, 6.188, -9.222], [1.542, 3.056, -9.227], [-0.006, 0.017, -8.169], [3.087, 9.228, -8.172], [-0.006, 9.226, -8.169], [-0.01, 3.072, -8.17], [-3.074, 6.168, -8.167], [-0.011, 6.169, -8.168], [3.09, 6.179, -8.159], [-3.07, 9.222, -8.16], [-0.004, 10.778, -7.087], [-3.076, 4.618, -7.085], [-0.006, 4.62, -7.085], [3.085, 4.621, -7.083], [-0.008, 1.543, -7.068], [-0.007, 7.698, -7.068], [-3.072, 7.695, -7.063], [3.086, 7.705, -7.063], [-4.618, 4.618, -5.996], [1.539, 4.619, -5.996], [-1.54, 4.619, -5.99], [-1.538, 10.776, -5.99], [-4.619, 7.698, -5.988], [1.539, 7.699, -5.988], [-1.539, 1.542, -5.978], [-1.539, 7.697, -5.979], [-1.539, 3.082, -4.894], [-1.539, 6.157, -4.895], [-4.618, 6.157, -4.9], [1.54, 3.081, -4.9], [1.54, 6.157, -4.901], [1.538, 9.238, -4.899], [-1.539, 9.238, -4.895], [4.618, 6.157, -4.896], [0.0, 0.0, -3.81], [0.0, 3.079, -3.81], [-3.079, 3.079, -3.81], [-3.079, 6.157, -3.81], [3.079, 3.079, -3.81], [3.079, 6.157, -3.81], [0.0, 6.157, -3.81], [0.0, 9.236, -3.81], [0.0, 1.539, -2.721], [0.0, 4.618, -2.721], [-3.079, 4.618, -2.721], [-3.079, 7.696, -2.721], [3.079, 4.618, -2.721], [3.079, 7.696, -2.721], [0.0, 7.696, -2.721], [0.0, 10.775, -2.721], [1.539, 10.775, -1.633], [1.539, 1.539, -1.633], [4.618, 7.696, -1.633], [-1.539, 4.618, -1.633], [-1.539, 7.696, -1.633], [4.618, 4.618, -1.633], [1.539, 4.618, -1.633], [1.539, 7.696, -1.633], [-4.618, 6.157, -0.544], [1.539, 3.079, -0.544], [-1.539, 3.079, -0.544], [-1.539, 6.157, -0.544], [-1.539, 9.236, -0.544], [4.618, 6.157, -0.544], [1.539, 6.157, -0.544], [1.539, 9.236, -0.544], [-3.079, 3.079, 0.544], [-3.079, 6.157, 0.544], [0.0, 0.0, 0.544], [0.0, 3.079, 0.544], [0.0, 6.157, 0.544], [0.0, 9.236, 0.544], [3.079, 3.079, 0.544], [3.079, 6.157, 0.544], [-3.079, 4.618, 1.633], [-3.079, 7.696, 1.633], [0.0, 1.539, 1.633], [0.0, 4.618, 1.633], [0.0, 7.696, 1.633], [0.0, 10.775, 1.633], [3.079, 4.618, 1.633], [3.079, 7.696, 1.633], [4.618, 7.696, 2.721], [-1.539, 4.618, 2.721], [-4.618, 4.618, 2.721], [1.539, 1.539, 2.721], [1.539, 4.618, 2.721], [1.539, 7.696, 2.721], [-1.539, 7.696, 2.721], [4.618, 4.618, 2.721], [-1.539, 3.079, 3.81], [-1.539, 6.157, 3.81], [-4.618, 6.157, 3.81], [1.539, 3.079, 3.81], [1.539, 6.157, 3.81], [1.539, 9.236, 3.81], [-1.539, 9.236, 3.81], [4.618, 6.157, 3.81], [-0.001, -0.002, 4.899], [0.0, 3.076, 4.893], [-3.078, 3.076, 4.902], [-3.078, 6.154, 4.905], [3.079, 3.077, 4.902], [3.079, 6.155, 4.905], [-0.001, 6.154, 4.899], [-0.002, 9.232, 4.893], [-0.007, 10.765, 5.976], [0.002, 4.609, 5.978], [-0.004, 7.698, 5.979], [0.0, 1.543, 5.978], [-3.079, 4.61, 5.993], [3.081, 4.613, 5.994], [-3.078, 7.697, 5.992], [3.078, 7.696, 5.995], [1.521, 10.761, 7.068], [-1.527, 4.605, 7.074], [1.532, 1.544, 7.075], [1.525, 7.696, 7.075], [1.534, 4.607, 7.077], [-1.528, 1.541, 7.078], [-1.533, 7.702, 7.082], [-1.532, 10.762, 7.085], [-4.647, 6.149, 8.132], [-1.52, 6.151, 8.145], [1.522, 6.152, 8.147], [4.639, 6.152, 8.155], [1.546, 3.077, 8.18], [-1.527, 3.073, 8.178], [1.513, 9.229, 8.168], [-1.537, 9.231, 8.198], [-3.092, 6.142, 9.162], [3.079, 6.144, 9.191], [3.06, 9.228, 9.235], [0.001, 6.152, 9.271], [0.006, 12.305, 9.277], [0.021, 3.076, 9.28], [3.078, 3.075, 9.299], [-0.006, 9.236, 9.307], [-3.114, 4.622, 10.246], [-3.097, 7.635, 10.277], [3.07, 7.679, 10.258], [3.084, 4.65, 10.329], [0.018, 4.608, 10.372], [0.03, 1.546, 10.386], [-0.003, 7.69, 10.406], [-0.001, 10.773, 10.415], [-1.622, 4.807, 11.348], [4.563, 7.472, 11.359], [-1.633, 7.299, 11.384], [-4.538, 7.344, 11.447], [1.603, 4.959, 11.438], [1.628, 7.397, 11.431], [-4.55, 4.891, 11.45], [4.558, 4.965, 11.481], [-0.106, 9.114, 12.794], [0.097, 3.125, 12.86], [-1.48, 6.043, 13.52], [-3.11, 8.629, 13.712], [-3.019, 3.11, 13.592], [4.654, 6.559, 13.642], [-4.638, 6.119, 14.263], [1.567, 6.153, 14.254], [-1.448, 10.5, 15.404], [0.97, 8.797, 15.628], [-0.981, 4.296, 15.642], [1.524, 3.011, 16.164], [-1.539, 7.182, 16.241], [4.549, 7.527, 16.425], [-3.542, 4.329, 17.28], [-5.228, 6.644, 17.583], [3.045, 4.715, 17.818], [1.493, 7.095, 18.053], [-0.502, 10.162, 18.669], [-0.392, 4.097, 18.674], [-3.492, 8.261, 19.272], [-1.116, 6.713, 19.518], [3.116, 8.811, 19.726], [-0.71, 0.992, 20.079], [-3.89, 5.203, 20.888], [2.632, 5.175, 21.08], [0.591, 8.224, 21.177]]}}], "notes_on_the_results": {"notes": ["the search could add or remove atoms at the chemical potentials given, as if from a reservoir, and the interface energy includes what that gained; had the two crystals been their only source, with pure elements left over, the same cells would give 1.81 J/m², or less if those elements reacted in turn"]}, "run_times": ["structure search with the learned potential PET-MAD (221 atoms): 1,101 s on 16 vCPUs (AMD EPYC).", "r²SCAN relaxation in our DFT code (221 atoms): 124 s on 16 vCPUs (AMD EPYC).", "r²SCAN single point in our DFT code (221 atoms): 1,391 s on 16 vCPUs (Intel Xeon)."]}